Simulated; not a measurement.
{"formula": "Ba2MgAu7", "space_group": "P-4m2", "property": "optical response and colour of a metal", "method": {"name": "r²SCAN", "program": "dft", "known_error": "In our tests on 21 metals, its reflectance near 633 nm missed the measured one by 4 percentage points in the median, but by 19 to 28 in copper, TiN and AuAl₂, and in an earlier test by 38 in VN."}, "notes": ["The spectrum is that of independent particles, without local fields or spin–orbit coupling. The free electrons' damping isn't calculated, but taken as 0.1 eV. The transitions between bands are smeared by 0.1 eV, and their lifetimes, which would smooth peaks and dips, are left out.", "A reflectance is a flat surface's at normal incidence, and the colour is that of its mirror reflection in daylight. They and ε are means over polarisations. The film is free-standing and has that mean ε, and the sunlight is AM1.5G. The sphere is far smaller than the wavelength, and a value for a range is a mean over photon energy.", "r²SCAN puts the filled d bands of Au too high, so any transitions from them begin too low, in a true metal by some tenths of an eV.", "The lowest plasmon is taken as the first energy at which ε₁ rises through zero with an ε₂ under 2, or under 5 if that zero is sharp."], "values": {"unscreened_plasma_energy_of_free_electrons_eV": 4.25, "least_unscreened_plasma_energy_over_polarisations_eV": 4.11, "polarisation_of_plasmon_and_onset": "none, as they are those of the mean ε", "lowest_plasmon_eV": null, "interband_onset_eV": null, "reflectance_percent": {"450 nm": 40, "550 nm": 55, "633 nm": 58, "650 nm": 59}, "permittivity_at_633_nm": {"ε1": -6.5, "ε2": 10}, "interband_ε2": {"0.5 eV": 37, "0.75 eV": 34, "1 eV": 38, "1.25 eV": 28, "1.5 eV": 19, "2 eV": 9.8, "3 eV": 7.2, "5 eV": 5.4}, "plasmonic_quality_−ε1/ε2_at_633_nm": 0.64, "colour_CIELAB": {"L*": 78, "a*": -2, "b*": 13, "C*": 14}, "sunlight_absorbed_by_an_opaque_piece_percent": 39, "daylight_through_a_10_nm_film_percent": 43, "width_of_hyperbolic_range_eV": 0.0, "absorption_of_a_small_sphere_in_water_um2_per_um3": {"400 to 700 nm": 30, "700 to 1350 nm": 5.9}, "mean_interband_ε2_from_800_to_2500_nm": 31}, "structure": {"cell": {"a": 4.461, "c": 12.217}, "sites": [["Ba", "2g", 0, 0.5, 0.2655], ["Mg", "1a", 0, 0, 0], ["Au", "1b", 0.5, 0.5, 0], ["Au", "1c", 0.5, 0.5, 0.5], ["Au", "1d", 0, 0, 0.5], ["Au", "2g", 0, 0.5, 0.64], ["Au", "2g", 0, 0.5, 0.8623]], "relaxed_in": "r²SCAN", "starting_structure": "a calculated one from the Alexandria database"}, "ground_state": {"method": "r²SCAN", "program": "dft", "energy_above_hull_meV_per_atom": 82, "magnetic_order": "none"}, "notes_on_the_results": {"notes": ["The free electrons' plasma energy is 4.25 eV (4.3 across c and 4.1 along c). The mean ε₁ first rises through zero at 2.90 eV, but with an ε₂ of 7.0 that is too damped to count as a plasmon. The mean ε has no plasmon up to 21 eV.", "The mean ε₂ of the transitions between bands is already over 1 at 0.3 eV, the lowest energy that is looked at, so no onset is given.", "At 633 nm, by axis, ε is −3.8 + 9.3i across c and −12 + 12i along c. Depending on the polarisation, it reflects 51% across c and 70% along c, a contrast of 18 points by the unrounded values.", "The absorption of a small sphere of it in water has no strong, clear peak between 0.5 and 5 eV, but rises to 77 μm² per μm³ by 5 eV. The sphere's plasmon needs ε₁ near −3.5 and a small ε₂.", "From 3.35 eV to 4.57 eV, ε₁ is negative for one polarisation and positive for another, and that is the widest of several such stretches. But to count as hyperbolic it has to be larger in size than ε₂ in both, and no such range is 0.05 eV wide. Within that stretch it comes nearest at 3.76 eV, where ε is −1.5 + 6.9i across c and 1.5 + 5.3i along c."]}, "run_times": {"this_property": ["r²SCAN single point with independent-particle optics (10 atoms, 256 k-points, 128-point k-mesh for the optics, 164 bands, k·p interpolation between the k-points): 2.6 min on 4 vCPUs (Intel Xeon)."]}}